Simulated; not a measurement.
{"formula": "Li2CoCrO4", "space_group": "P2/m", "property": "magnetic ground state among collinear orders", "method": {"name": "r²SCAN+U (U = 2.3 eV on Co and 1 eV on Cr)", "program": "dft", "known_error": "On oxides and halides with a U in our tests, it told rightly whether a magnet has a net moment or is an antiferromagnet in 158 of 184, missed measured ordered moments by 0.3 μB on average, and gave an order to 10 of 11 that really have none. Its competing phases and elements may have used any of our builds. Put on one zero, their energies agreed within 0.13 meV per atom in nine of ten, but about one magnetic run in fifty ended in another state."}, "notes": ["The moments are spins alone, and a site's is that within a sphere whose radius is about 0.4 of its atom's shortest bond.", "In our tests on oxides, the gap in r²SCAN with a U missed measured ones by 0.5 eV on average, and was about as often too wide as too narrow."], "caution": "Some of these results are doubtful; see the notes after them.", "structure": {"cell": {"a": 4.949, "b": 2.85, "c": 5.021, "beta": 109.24}, "sites": [["Li", "1a", 0, 0, 0], ["Li", "1e", 0.5, 0.5, 0], ["Co", "1f", 0, 0.5, 0.5], ["Cr", "1g", 0.5, 0, 0.5], ["O", "2m", 0.234, 0, 0.721], ["O", "2n", 0.2509, 0.5, 0.2734]], "relaxed_in": "r²SCAN+U (U = 2.3 eV on Co and 1 eV on Cr)", "starting_structure": "a calculated one from the Alexandria database"}, "values": {"magnetic_order": "antiferromagnetic", "kind_of_order_is_decided_in_this_method": true, "net_moment_μB_per_formula_unit": 0.0, "site_moments_μB": {"Cr": [2.39, -2.39]}, "list_of_orders": [{"order": "the ground state's order (spins opposed in all of the Cr–Cr pairs at 2.87 Å, all at 4.94 Å, none at 5.01 Å, none at 5.74 Å and all at 5.77 Å)", "energy_meV_per_magnetic_atom": -26}, {"order": "spins opposed in all of the Cr–Cr pairs at 2.87 Å, all at 4.94 Å, all at 5.01 Å, none at 5.74 Å and none at 5.77 Å", "energy_meV_per_magnetic_atom": -25}, {"order": "spins opposed in all of the Cr–Cr pairs at 2.87 Å, half at 4.94 Å, half at 5.01 Å, none at 5.74 Å and 2/3 at 5.77 Å", "energy_meV_per_magnetic_atom": -25}, {"order": "spins opposed in all of the Cr–Cr pairs at 2.87 Å, half at 4.94 Å, none at 5.01 Å, none at 5.74 Å and 5/6 at 5.77 Å", "energy_meV_per_magnetic_atom": -25}, {"order": "parallel spins", "energy_meV_per_magnetic_atom": 0}]}, "ground_state": {"method": "r²SCAN+U", "program": "dft", "energy_above_hull_meV_per_atom": 11}, "notes_on_the_results": {"notes": ["By their coarse meshes of k-points, the list's energies can be several meV off.", "Spins are opposed in all of the Cr–Cr pairs at 2.85 Å. The spins form alternating (110) layers, 2.4 Å apart.", "This is the lowest state found from 18 collinear starts. The list's distances and energies, per Cr, are from rougher runs with fewer k-points, on the structure relaxed from parallel spins. With the two compared states relaxed and with the full k-points, this state lies 30 meV per Cr below parallel spins. The list leaves out further states, from −25 up.", "A run that starts from free atoms' orbitals, with high parallel spins, ends instead in another insulating state with moments of 3.0 μB. That lies 115 meV per atom above the lowest state that a search of the orbitals finds, with both on a starting guess that a learned potential had relaxed and DFT hadn't."]}}